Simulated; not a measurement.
{"formula": "La3Ta2N5S2", "space_group": "I4/mmm", "property": "phonon spectrum", "method": {"name": "harmonic phonons by finite displacements in r²SCAN", "program": "Our DFT code for the forces and phonopy 4.13 for the interpolation, with our own scripts for the force constants and sums", "known_error": "In our tests of r²SCAN, 11 of 136 crystals with a measured structure had an imaginary mode, and in 7 crystals whose lowest mode was at 20i to 73i cm⁻¹, VASP's lay within 9 cm⁻¹ of it."}, "notes": ["The force constants are from frozen waves at 4 distinct wavevectors, on a superlattice that is at least 8 Å across.", "The LO–TO splitting is from Born charges and ε∞ found by perturbation theory in our DFT code with r²SCAN.", "The optical frequencies at Γ are without the shift of the longitudinal modes.", "The zone's boundary is listed only where a wave doubles the cell.", "The dispersion's lines are in the reciprocal axes of the conventional cell, and run from Γ up to the wave that doubles the primitive cell. A point with * is interpolated, which is least sure for the lowest branches, and can make a real mode imaginary. At ζ = 0 the longitudinal modes have their shift for that direction. On a superlattice under 10 Å across, a low mode with * can be off by half or more, as one was in our test of HfVGe.", "A negative frequency is an imaginary one.", "Wavevectors q are in the reciprocal axes of the conventional cell.", "The values leave out spin–orbit coupling."], "caution": "Some of these results are doubtful; see the notes after them.", "values": {"has_imaginary_modes": true, "most_imaginary_frequency_cm-1": -149, "most_imaginary_at": "Γ", "highest_frequency_cm-1": 979, "optical_frequencies_at_gamma_cm-1": [-149, -149, -80, -80, 67, 67, 85, 85, 92, 123, 123, 128, 137, 137, 138, 187, 191, 191, 198, 208, 214, 214, 243, 243, 261, 289, 405, 483, 574, 574, 589, 589, 929], "highest_longitudinal_frequency_at_gamma_cm-1": 979, "frequencies_at_zone_boundary_cm-1": {"q = (0, 0, 1)": [-148, -148, -81, -81, 33, 33, 55, 55, 56, 86, 86, 100, 112, 124, 124, 136, 136, 150, 189, 195, 195, 208, 209, 209, 244, 244, 261, 288, 310, 469, 482, 574, 574, 589, 589, 978], "q = (1/2, 1/2, 0)": [-141, -115, -107, -106, 56, 57, 57, 105, 106, 111, 114, 114, 119, 125, 191, 203, 218, 219, 226, 234, 234, 249, 255, 267, 269, 320, 320, 402, 402, 508, 525, 560, 594, 683, 907, 963], "q = (1/2, 0, 1/2)": [-44, -18, 64, 74, 76, 78, 89, 99, 100, 111, 111, 139, 165, 181, 187, 192, 195, 203, 205, 230, 233, 255, 259, 317, 345, 351, 365, 365, 405, 406, 462, 529, 547, 700, 847, 935]}, "dispersion_cm-1": {"(ζ, 0, 0)": {"ζ = 0": [-149, -80, -80, 0, 0, 0, 67, 67, 70, 85, 92, 115, 123, 128, 137, 137, 138, 183, 187, 191, 198, 208, 214, 214, 243, 243, 261, 289, 405, 410, 483, 574, 574, 589, 709, 929], "ζ = 1/2*": [-44, -18, 64, 74, 76, 78, 89, 99, 101, 111, 111, 139, 165, 182, 186, 187, 198, 202, 205, 233, 239, 242, 265, 317, 345, 351, 365, 365, 405, 406, 462, 529, 547, 700, 847, 935], "ζ = 1": [-148, -148, -81, -81, 33, 33, 55, 55, 56, 86, 86, 100, 112, 124, 124, 136, 136, 150, 189, 195, 195, 208, 209, 209, 244, 244, 261, 288, 310, 469, 482, 574, 574, 589, 589, 978]}, "(ζ, ζ, 0)": {"ζ = 0": [-149, -80, -80, 0, 0, 0, 67, 67, 70, 85, 92, 115, 123, 128, 137, 137, 138, 183, 187, 191, 198, 208, 214, 214, 243, 243, 261, 289, 405, 410, 483, 574, 574, 589, 709, 929], "ζ = 1/4*": [-35, 34, 48, 72, 84, 92, 99, 100, 108, 114, 134, 139, 153, 167, 168, 179, 186, 196, 204, 208, 208, 212, 216, 261, 276, 286, 353, 354, 428, 446, 486, 565, 588, 672, 821, 930], "ζ = 1/2": [-141, -115, -107, -106, 56, 57, 57, 105, 106, 111, 114, 114, 119, 125, 191, 203, 218, 219, 226, 234, 234, 249, 255, 267, 269, 320, 320, 402, 402, 508, 525, 560, 594, 683, 907, 963]}, "(0, 0, ζ)": {"ζ = 0": [-149, -149, -80, -80, 0, 0, 0, 67, 67, 85, 85, 114, 123, 123, 128, 137, 137, 141, 187, 191, 191, 208, 214, 214, 243, 243, 261, 289, 309, 468, 483, 574, 574, 589, 589, 979], "ζ = 1/2*": [-149, -149, -81, -81, 21, 21, 35, 62, 62, 85, 85, 113, 114, 123, 123, 137, 137, 147, 188, 192, 192, 208, 211, 211, 244, 244, 261, 289, 310, 469, 483, 574, 574, 589, 589, 979], "ζ = 1": [-148, -148, -81, -81, 33, 33, 55, 55, 56, 86, 86, 100, 112, 124, 124, 136, 136, 150, 189, 195, 195, 208, 209, 209, 244, 244, 261, 288, 310, 469, 482, 574, 574, 589, 589, 978]}}, "density_of_states": {"bin_width_cm-1": 50, "percent_of_modes": [5, 13, 16, 13, 14, 7, 5, 3, 4, 3, 2, 5, 0, 2, 0, 0, 1, 1, 2, 0], "percent_imaginary": 4.0}, "mean_frequency_cm-1": null, "zero_point_energy_meV_per_atom": null, "vibrational_entropy_J_per_K_mol_atoms": null, "isochoric_heat_capacity_J_per_K_mol_atoms": null}, "structure": {"cell": {"a": 4.097, "c": 23.23}, "sites": [["La", "2a", 0, 0, 0], ["La", "4e", 0, 0, 0.1664], ["Ta", "4e", 0, 0, 0.416], ["N", "2b", 0, 0, 0.5], ["N", "8g", 0, 0.5, 0.0921], ["S", "4e", 0, 0, 0.298]], "relaxed_in": "r²SCAN", "starting_structure": "a calculated one from the Alexandria database"}, "ground_state": {"method": "r²SCAN", "program": "our DFT code", "energy_above_hull_meV_per_atom": 0, "magnetic_order": "none"}, "notes_on_the_results": {"notes": ["There are imaginary modes at 4 of the 4 wavevectors that were calculated. The lowest calculated mode is 149i cm⁻¹ at Γ. It has 74% of its kinetic energy on N, 13% on Ta and 11% on La, and moves the atoms mostly perpendicular to c. N moves furthest. So the crystal would distort at 0 K, unless zero-point motion prevents it. Heat can make such a structure stable, which harmonic phonons can't show.", "The sums over the modes don't count as values, since they need every mode to be real. With every imaginary mode, which is 4.0% of all, taken as a real one of the same size, the sums over the zone give a mean frequency of 267 cm⁻¹, a zero-point energy of 49.6 meV per atom, and at 298 K an entropy of 29.3 and a heat capacity of 21.0 J/(K·mol of atoms). The lowest gap in the spectrum runs from 907 to 925 cm⁻¹.", "The remaining notes are on the crystal's structure and ground state.", "At its size, the gap in r²SCAN is typically 20 to 40% too narrow, by our tests, and can be under half the real one."]}, "run_times": {"this_property": ["Our DFT code, r²SCAN single point (12 atoms, 392 k-points): 19 s on 4 vCPUs (AMD EPYC).", "Our DFT code, r²SCAN single point, 37 runs: from 22 s (12 atoms, 392 k-points) to 57 s (24 atoms, 196 k-points) on 16 vCPUs, summing to 24 min.", "Our DFT code, r²SCAN DFPT permittivity and Born charges with their ground state (12 atoms, 243 k-points, further k-points of its own for the field's response): 63 s on 16 vCPUs (Intel Xeon).", "phonopy, phonon spectrum and thermal properties from given force constants (12 atoms): 4 s on 4 vCPUs (AMD EPYC).", "phonopy, phonon density of states from given force constants (12 atoms): 3 s on 4 vCPUs (AMD EPYC).", "phonopy, phonon dispersion from given force constants (12 atoms): 2 s on 4 vCPUs (AMD EPYC).", "Together these used 6.8 vCPU-hours."]}}